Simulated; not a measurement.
{"formula": "PdSbS", "space_group": "P2_13", "property": "Bader charges", "method": {"name": "r²SCAN, with Bader's analysis of the density", "program": "our DFT code", "known_error": "In our tests on over 100 crystals, our DFT code's and VASP's mean charges of an element differed by 0.01 e in the median, and by about 0.3 e at most, in perchlorates, where our DFT code's match a calculation with all the electrons."}, "notes": ["A Bader charge is not an oxidation state: in a salt it's usually smaller, and in an alloy it also counts how the atoms share the space.", "Our own script averages the atoms' charges, and gives any maximum of the density on a bond between two like atoms of a non-metal or metalloid to those atoms.", "Electrons between the atoms, as in an electride, count as an atom's unless the density has a maximum there.", "The values leave out spin–orbit coupling."], "values": {"mean_charges_e": {"Pd": -0.09, "Sb": 0.82, "S": -0.73}, "mean_basin_volumes_Å3": {"Pd": 18.0, "Sb": 21.8, "S": 21.1}}, "structure": {"cell": {"a": 6.244}, "sites": [["Pd", "4a", 0.0083, 0.0083, 0.0083], ["Sb", "4a", 0.3812, 0.3812, 0.3812], ["S", "4a", 0.6114, 0.6114, 0.6114]], "relaxed_in": "r²SCAN", "starting_structure": "a calculated one from the Materials Project"}, "ground_state": {"method": "r²SCAN", "program": "our DFT code", "energy_above_hull_meV_per_atom": 0, "magnetic_order": "none"}, "run_times": {"this_property": ["Our DFT code, r²SCAN single point with Bader charges (12 atoms, 432 k-points): 29 s on 4 vCPUs (Intel Xeon)."]}}